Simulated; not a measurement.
{"formula": "Zn2SnGeP4", "space_group": "I-4", "property": "dielectric response", "method": {"name": "r²SCAN perturbation theory, at 0 K", "program": "dft", "known_error": "In our tests against measurements, in r²SCAN, electronic permittivities of main-group and closed-shell compounds were typically 4% too high (65 crystals), and static ones under 20 were 4% off (85, mostly measured at room temperature)."}, "notes": ["In our tests on crystals that have gaps under 1.5 eV and no Pb or Bi, the electronic permittivity was up to 40% off.", "The indices and the reflectance, at normal incidence, hold well below the gap and above the vibrations, and the polarisability is by Clausius and Mossotti's relation. A single permittivity is a mean over directions, and the single index and the reflectance follow from the mean electronic permittivity. The principal indices are listed lowest first, and the birefringence is their spread.", "Tensors have x along a and y in the plane of a and b, and a Born tensor is that of the atom at its site's listed position, with a row for each direction of the field. An element's sites are numbered in the structure's order.", "The listed frequencies are harmonic, at Γ and transverse, with each degenerate set given once. Stability away from Γ wasn't calculated.", "The static permittivity is for a cell that keeps its shape, so it leaves out any part from a piezoelectric strain.", "The values leave out spin–orbit coupling.", "The remaining notes are on the crystal's structure and ground state.", "The gap in r²SCAN is typically 20 to 30% too narrow, by our tests."], "caution": "Some of these results are doubtful; see the notes after them.", "values": {"static_permittivity": 12.6, "electronic_permittivity": 10.6, "ionic_permittivity": 2.01, "refractive_index": 3.25, "principal_refractive_indices": [3.242, 3.242, 3.265], "birefringence": 0.023, "reflectance_below_the_gap": 0.28, "electronic_polarisability_Å3_per_formula_unit": 30.9, "static_permittivity_tensor": [[12.5, 0, 0], [0, 12.5, 0], [0, 0, 12.7]], "electronic_permittivity_tensor": [[10.5, 0, 0], [0, 10.5, 0], [0, 0, 10.7]], "born_charges_e": [{"site": "Zn1", "mean": 1.64, "tensor": [[1.62, -0.09, 0], [0.09, 1.62, 0], [0, 0, 1.68]]}, {"site": "Zn2", "mean": 1.7, "tensor": [[1.82, 0.18, 0], [-0.18, 1.82, 0], [0, 0, 1.46]]}, {"site": "Sn", "mean": 2.54, "tensor": [[2.47, 0.22, 0], [-0.22, 2.47, 0], [0, 0, 2.7]]}, {"site": "Ge", "mean": 2.19, "tensor": [[2.15, -0.38, 0], [0.38, 2.15, 0], [0, 0, 2.26]]}, {"site": "P", "mean": -2.02, "tensor": [[-2.12, 0.11, -0.1], [0.07, -1.91, 0.08], [0.03, 0.07, -2.03]]}], "infrared_active_frequencies_cm-1": [93, 108, 129, 189, 223, 317, 324, 339, 359, 370, 375], "permittivity_that_each_adds": [0.01, 0.03, 0.02, 0.1, 0.01, 0.33, 0.51, 0.56, 0.32, 0.1, 0.02], "other_optical_frequencies_cm-1": [120, 309, 316, 350], "highest_polar_longitudinal_frequency_cm-1": 381}, "structure": {"cell": {"a": 5.548, "c": 11.036}, "sites": [["Zn", "2a", 0, 0, 0], ["Zn", "2c", 0, 0.5, 0.25], ["Sn", "2b", 0, 0, 0.5], ["Ge", "2d", 0, 0.5, 0.75], ["P", "8g", 0.2349, 0.2417, 0.8694]], "relaxed_in": "r²SCAN", "starting_structure": "a calculated one from the Open Quantum Materials Database"}, "ground_state": {"method": "r²SCAN", "program": "dft", "energy_above_hull_meV_per_atom": 7, "magnetic_order": "none"}, "notes_on_the_results": {"notes": ["The k-mesh may be coarse for the vibrations. It wasn't refined further, since a small error in their forces would change the static permittivity by under 4%.", "Of the 2.01 that the ions add to the mean permittivity, 0.56 comes from the vibration at 339 cm⁻¹ (kinetic energy 79% P and 13% Sn), 0.51 from that at 324 cm⁻¹ (76% P and 17% Zn) and 0.33 from that at 317 cm⁻¹ (80% P and 18% Zn). The polar vibrations' mean frequency, weighted by what each adds and taken over inverse squares, is 317 cm⁻¹. That leaves out those under 189 cm⁻¹, which together add only 0.06.", "The lowest optical vibration's kinetic energy is 49% Zn, 23% Sn, 18% P and 10% Ge, and the highest one's 88% P."]}, "run_times": {"this_property": ["r²SCAN DFPT Γ-point phonons, permittivity and Born charges with their ground state (8 atoms, 5×5×5 k-mesh, 9×9×9 k-mesh for the density and further k-points of its own for the field's response): 77 s on 16 vCPUs (AMD EPYC)."]}}